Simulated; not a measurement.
{"material": "amorphous Zn₇₀Zr₃₀ oxide", "nominal_atomic_percent": {"O": 56.52, "Zn": 30.43, "Zr": 13.04}, "how_its_cells_were_made": "The learned potential PET-MAD-S 1.6 cooled 6 melts of about 100 atoms (starting temperature 3200 to 4000 K) at 70 to 88 K/ps, with its pressure corrected to DFT's, to 45% of their starting temperature, and then to 300 K in a few ps. VASP, in r²SCAN+rVV10 without spin, then relaxed each glass's atoms and volume at 0 K. Springs kept the hot anions from pairing. So fast a quench leaves more disorder than a real glass has, and the composition may really crystallise or unmix.", "cell": "Number 6 of 6. One cell's values scatter about the glass's.", "atoms_in_the_cell": {"O": 56, "Zn": 30, "Zr": 13}, "structure": {"method": "A learned potential's quench, last relaxed in r²SCAN+rVV10 by our DFT code.", "cubic_cell_side_angstrom": 10.647, "positions_angstrom": {"O": [[1.4, 5.68, 9.27], [10.58, 2.47, 1.39], [0.26, 9.32, 5.49], [8.29, 9.32, 3.56], [6.13, 1.41, 10.31], [3.98, 7.16, 6.85], [6.88, 4.17, 9.83], [2.91, 7.41, 4.05], [7.67, 4.1, 1.6], [9.56, 7.1, 9.45], [5.02, 10.49, 7.89], [1.04, 4.0, 7.29], [9.11, 4.34, 6.7], [10.08, 5.4, 1.15], [2.8, 10.12, 2.95], [4.83, 2.03, 5.58], [9.06, 6.95, 6.8], [6.29, 4.92, 7.14], [7.9, 9.87, 6.5], [1.47, 8.1, 0.88], [3.92, 2.46, 8.25], [0.4, 10.4, 0.1], [5.26, 4.41, 2.6], [9.14, 1.54, 9.17], [3.55, 4.54, 6.62], [1.07, 6.8, 6.56], [1.89, 8.43, 8.9], [3.51, 0.3, 0.29], [5.92, 9.64, 1.34], [7.5, 1.29, 4.42], [1.46, 0.71, 7.83], [0.03, 0.48, 3.42], [7.25, 9.56, 9.61], [7.04, 6.84, 9.42], [7.15, 4.07, 4.55], [1.85, 1.84, 5.03], [5.62, 9.73, 4.57], [3.97, 5.58, 9.25], [1.5, 2.85, 9.77], [2.58, 2.46, 2.25], [5.59, 1.67, 2.43], [9.8, 1.38, 6.09], [6.42, 7.88, 7.09], [8.23, 0.87, 1.62], [4.08, 3.56, 0.36], [2.68, 5.96, 1.32], [7.47, 6.77, 4.36], [2.96, 9.86, 6.07], [2.55, 4.67, 4.11], [9.51, 4.41, 9.34], [9.97, 9.45, 8.2], [7.54, 6.86, 1.5], [9.87, 3.44, 3.87], [4.58, 8.16, 10.0], [10.48, 6.91, 3.51], [7.24, 2.2, 7.09]], "Zn": [[2.08, 9.89, 1.1], [5.85, 2.74, 4.06], [0.41, 1.23, 9.47], [5.46, 3.15, 7.19], [1.59, 10.56, 4.48], [6.37, 7.96, 0.42], [6.38, 0.57, 6.12], [10.19, 0.47, 1.62], [7.96, 0.59, 10.35], [8.12, 3.2, 8.55], [0.09, 8.55, 10.05], [3.84, 0.96, 2.44], [8.68, 7.57, 2.91], [9.38, 10.48, 4.79], [0.85, 2.31, 3.29], [3.87, 9.05, 4.21], [6.89, 5.4, 3.05], [0.8, 2.22, 6.62], [8.85, 2.73, 2.18], [10.27, 7.5, 5.34], [3.48, 0.93, 7.12], [2.84, 2.06, 0.19], [7.07, 8.47, 5.22], [8.92, 0.48, 7.58], [4.64, 8.94, 6.85], [1.62, 7.21, 2.59], [0.23, 3.94, 0.13], [10.18, 5.08, 3.0], [7.67, 5.62, 5.93], [3.21, 3.15, 5.25]], "Zr": [[10.41, 5.58, 7.88], [2.73, 7.03, 10.14], [8.18, 8.3, 8.2], [5.99, 3.14, 0.68], [2.72, 6.17, 5.64], [5.18, 10.26, 9.93], [3.35, 4.38, 2.24], [2.72, 4.08, 8.52], [6.82, 10.57, 2.86], [8.33, 5.57, 10.65], [5.48, 6.33, 8.16], [1.21, 9.41, 7.3], [8.55, 2.87, 5.43]]}}, "density": {"method": "The volume that VASP's r²SCAN+rVV10 gave after the learned potential's quench.", "known_error": "It was 4% from the measured density (root mean square) in 45 oxide glasses and dense films.", "g_per_cm3": 5.56}, "thermal_conductivity": {"method": "Calculated by the harmonic theory of Allen and Feldman, in r²SCAN+rVV10 without spin, by our plane-wave PAW DFT code. That relaxed the cell's atoms again at its volume, to 0.003 eV/Å, and found its force constants by perturbation theory, at 500 eV and Γ. They were interpolated to 4×4×4 wavevectors, with the long-ranged forces of the Born charges. A mode's diffusivity sums its couplings to the others by the heat flux, and we gave that sum's delta function a Gaussian's standard deviation of 0.97 meV, which is four spacings of the lower half of the modes. The modes have Bose–Einstein statistics, and the structure is frozen at every temperature. Anharmonicity, the long free paths of sound waves, any electrons' heat and a film's interfaces are left out.", "known_error": "It usually reads low, and it failed its check on films. For about 55 bulk oxide glasses at room temperature, it gave a median 0.8 of the measured value, and 0.65 to 1.1 for eight in ten. About a quarter of those were measured as diffusivities, which we multiplied by our own heat capacities. For 19 oxide and nitride films the median was 0.8 too, but that range was 0.5 to 1.6, and it predicted the changes between one laboratory's films no better than assuming none. In–Zn and In–Ga–Zn oxides read 0.45 to 0.75, and no oxide of Hf or Zr could be checked. Other temperatures are nearly unchecked, and the cold values can be much lower still, as Si₃N₄'s was at 100 K.", "at_300_k_w_per_m_k": 0.941, "along_x_y_and_z_at_300_k_w_per_m_k": [0.958, 0.95, 0.914], "by_temperature_w_per_m_k": {"100 K": 0.519, "150 K": 0.694, "200 K": 0.81, "250 K": 0.888, "300 K": 0.941, "400 K": 1.0, "500 K": 1.04, "600 K": 1.06}}, "dielectric_response": {"method": "Perturbation theory in r²SCAN+rVV10 by our DFT code, on a shifted 2×2×2 mesh, with the ions' part from the harmonic modes at Γ. One soft mode can dominate that part in a cell.", "known_error": "These weren't themselves checked against measurements. In 356 oxide cells both constants were a median 2% above those of a method in VASP, whose static constant erred by about 25% against measured oxides. That one was 1.6 to 1.8 times too high for five of nine films with much La or Zr, and only 0.4 to 0.6 of the four highest measured constants, those of Nb₂O₅, SrTa₂O₆, LaLuO₃ and a bismuth borate.", "electronic_dielectric_constant": 4.31, "static_dielectric_constant": 20.2, "mean_born_charges_e": {"O": -2.34, "Zn": 2.16, "Zr": 5.09}}, "run_times": ["r²SCAN+rVV10 relaxation, perturbation theory with a field and Allen–Feldman sums in our DFT code (99 atoms): 632 s on 16 vCPUs (AMD EPYC)."]}